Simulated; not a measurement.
{"formula": "Fe2Pd7Pt2", "space_group": "P-1", "property": "band gap", "method": {"name": "HSE06, without phonons or spin–orbit coupling", "program": "dft", "known_error": "In our tests HSE06 closed several narrow gaps, of up to 0.3 eV, and an optical one of 0.75 eV. A zero can also be false where the real crystal has a lower symmetry."}, "notes": ["The remaining notes are on the crystal's structure and ground state.", "r²SCAN puts the magnetic metals Cr, Fe and Co too low in energy beside many of their compounds, so one that has been made can seem unstable, most of all where that element is among its competing phases.", "r²SCAN can give a metal moments that are too large, or that the real one lacks, and can choose the wrong order."], "values": {"band_gap_eV": 0.0}, "structure": {"cell": {"a": 4.705, "b": 6.161, "c": 6.21, "alpha": 107.48, "beta": 104.99, "gamma": 98.45}, "sites": [["Fe", "2i", 0.1004, 0.8133, 0.3627], ["Pd", "1a", 0, 0, 0], ["Pd", "2i", 0.1864, 0.6294, 0.7242], ["Pd", "2i", 0.2677, 0.4534, 0.0924], ["Pd", "2i", 0.4461, 0.088, 0.8092], ["Pt", "2i", 0.3483, 0.2584, 0.453]], "relaxed_in": "r²SCAN", "starting_structure": "a calculated one from the Alexandria database"}, "ground_state": {"method": "r²SCAN", "program": "dft", "energy_above_hull_meV_per_atom": 15, "band_gap_eV": 0.0, "band_gap_with_spin_orbit_eV": 0.0, "magnetic_order": "ferromagnetic"}, "notes_on_the_results": {"notes": ["Neither spin has a gap at the Fermi level in HSE06."]}, "run_times": {"this_property": ["HSE06 single point with band energies (11 atoms, 96 k-points, bands at 12 k-points, spin-polarised): 1.9 min on 16 vCPUs (AMD EPYC).", "HSE06 single point (11 atoms, 96 k-points, spin-polarised): 94 s on 16 vCPUs (AMD EPYC).", "Together these used 55 vCPU-minutes."]}}